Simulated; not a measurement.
{"material": "amorphous H₃₂N₃₁B₂₂Si₁₅ at 1.967 g/cm³", "nominal_atomic_percent": {"B": 22.0, "H": 32.0, "N": 31.0, "Si": 15.0}, "how_its_cells_were_made": "Learned potentials (NEPs) cooled 6 melts of about 130 atoms (starting temperature 3200 to 4000 K) at 6.9 to 34 K/ps, at the stated density. Of several coolings of each, the amorphous one of lowest energy was annealed by the learned potential PET-MAD. The amorphous ones were 6 from the NEP fitted to PBEsol. VASP, in r²SCAN+rVV10 without spin, then relaxed each glass's atoms at 0 K. Springs hindered gas molecules from forming while it was hot. The density is an input. So fast a quench leaves far more dangling bonds than a real film has, and the composition may really crystallise or unmix.", "remarks": ["Some of these results are doubtful; see the notes after them."], "cell": "Number 4 of 6. One cell's values scatter about the glass's.", "atoms_in_the_cell": {"B": 29, "H": 42, "N": 41, "Si": 19}, "structure": {"method": "A learned potential's quench, last relaxed in r²SCAN+rVV10 by our DFT code.", "cubic_cell_side_angstrom": 10.731, "positions_angstrom": {"B": [[2.18, 0.65, 2.2], [5.06, 9.19, 3.53], [10.35, 1.7, 3.78], [10.34, 6.32, 9.6], [6.5, 2.16, 7.89], [1.76, 0.32, 7.71], [0.15, 0.83, 5.91], [9.85, 5.63, 5.39], [7.29, 4.5, 7.98], [6.09, 5.9, 6.29], [6.03, 10.0, 1.43], [5.57, 0.83, 3.32], [2.28, 6.4, 7.33], [3.2, 7.99, 4.59], [7.47, 3.08, 10.1], [9.99, 3.18, 5.76], [2.46, 2.4, 9.05], [7.62, 5.52, 10.17], [3.68, 4.45, 7.13], [9.32, 7.63, 0.79], [10.15, 8.13, 4.87], [1.51, 9.17, 6.06], [4.32, 4.19, 9.61], [10.27, 4.73, 7.65], [3.16, 8.87, 7.87], [9.85, 4.05, 3.45], [0.46, 3.95, 9.85], [6.87, 1.75, 1.47], [2.66, 5.27, 4.89]], "H": [[7.06, 2.71, 2.15], [9.5, 1.67, 9.1], [8.4, 7.65, 7.02], [5.54, 5.94, 5.24], [9.72, 9.89, 8.43], [1.99, 4.14, 2.31], [5.04, 4.55, 10.51], [3.61, 4.91, 4.22], [6.43, 10.04, 6.3], [1.3, 8.35, 2.51], [2.74, 5.35, 10.53], [4.47, 2.98, 1.55], [10.35, 0.61, 3.35], [5.85, 6.17, 2.29], [7.18, 6.39, 0.13], [2.97, 10.53, 1.92], [1.42, 7.03, 4.84], [1.65, 4.65, 4.58], [1.61, 0.57, 3.24], [9.85, 9.05, 4.17], [9.97, 0.78, 0.41], [3.62, 9.26, 0.41], [4.19, 0.85, 0.37], [2.06, 5.84, 8.4], [3.94, 3.32, 6.79], [0.42, 10.09, 1.93], [5.49, 1.95, 3.73], [5.22, 3.63, 4.89], [7.5, 3.29, 4.34], [8.55, 0.19, 6.83], [7.3, 6.2, 3.83], [7.37, 8.23, 9.13], [8.73, 10.41, 2.16], [2.84, 1.2, 5.15], [0.98, 9.78, 9.77], [4.36, 0.2, 6.54], [0.58, 10.65, 5.25], [7.68, 0.46, 4.58], [8.13, 8.47, 2.28], [0.96, 6.0, 2.17], [2.01, 7.61, 10.46], [8.02, 10.66, 9.17]], "N": [[6.66, 2.0, 6.46], [4.21, 9.57, 8.63], [6.05, 9.89, 10.72], [9.75, 4.29, 4.86], [10.18, 1.85, 5.2], [10.04, 3.39, 7.16], [5.92, 6.99, 7.26], [9.75, 6.38, 0.18], [9.3, 4.99, 2.54], [2.77, 1.16, 8.35], [9.61, 8.91, 0.19], [2.08, 1.82, 1.39], [7.18, 1.81, 0.07], [8.03, 4.23, 0.03], [10.61, 7.48, 8.8], [6.87, 4.72, 6.59], [1.12, 2.84, 9.15], [10.52, 2.85, 2.95], [2.91, 5.34, 6.38], [2.62, 9.23, 5.06], [2.05, 9.7, 7.33], [5.65, 8.89, 2.25], [7.11, 3.21, 8.66], [5.79, 1.08, 8.58], [4.85, 10.52, 4.02], [4.29, 4.94, 8.4], [0.16, 3.88, 0.51], [9.68, 6.81, 4.55], [0.31, 8.36, 5.99], [3.4, 6.91, 1.76], [6.26, 0.57, 2.09], [3.28, 7.52, 7.65], [0.53, 0.93, 7.27], [3.51, 3.03, 9.86], [2.29, 6.82, 4.37], [10.17, 5.81, 6.74], [8.6, 7.61, 2.03], [7.66, 5.65, 8.75], [4.64, 7.24, 9.99], [10.58, 4.97, 9.05], [4.5, 7.96, 4.03]], "Si": [[1.03, 3.15, 1.8], [1.91, 7.0, 2.62], [4.68, 8.96, 10.16], [9.86, 10.27, 1.23], [10.58, 2.16, 8.21], [7.42, 7.23, 8.04], [0.49, 7.09, 7.21], [9.45, 4.78, 0.85], [4.59, 6.65, 8.32], [7.34, 0.45, 6.02], [10.44, 9.06, 9.42], [6.55, 3.42, 5.46], [3.17, 6.73, 0.06], [3.57, 10.66, 5.14], [4.31, 0.44, 8.18], [6.8, 0.42, 9.83], [8.63, 6.42, 3.23], [4.91, 7.28, 2.47], [3.63, 2.19, 0.63]]}}, "density": {"method": "It's an input.", "g_per_cm3": 1.97}, "pressure": {"method": "The static pressure at that density, in r²SCAN+rVV10 by our DFT code.", "known_error": "It was within 1.5 GPa of VASP's in 19 films. It depends on the quench, and isn't a prediction of a deposited film's stress.", "gpa": 3.3}, "thermal_conductivity": {"method": "Calculated by the harmonic theory of Allen and Feldman, in r²SCAN+rVV10 without spin, by our plane-wave PAW DFT code. That relaxed the cell's atoms again at its volume, to 0.003 eV/Å, and found its force constants by perturbation theory, at 500 eV and the k-point (¼, ¼, ¼). They were interpolated to 4×4×4 wavevectors, with the long-ranged forces of the Born charges. A mode's diffusivity sums its couplings to the others by the heat flux, and we gave that sum's delta function a Gaussian's standard deviation of 2 meV, which is four spacings of the lower half of the modes. The modes have Bose–Einstein statistics, and the structure is frozen at every temperature. Anharmonicity, the long free paths of sound waves, any electrons' heat and a film's interfaces are left out.", "known_error": "It failed its check, and can read far too low. For 17 films of silicon nitride, silicon and carbon at room temperature, it gave a median 0.7 of the measured value, and 0.4 to 1.0 for eight in ten. It told them apart no better than one constant does. Hydrogenated silicon came out at a third of the measured value, and a bulk diamond-like carbon at under a tenth. Three carbon films read 0.8 to 1.5 at room temperature, and 0.4 to 0.9 at 100 K.", "at_300_k_w_per_m_k": 0.655, "along_x_y_and_z_at_300_k_w_per_m_k": [0.43, 0.673, 0.863], "by_temperature_w_per_m_k": {"100 K": 0.289, "150 K": 0.415, "200 K": 0.513, "250 K": 0.591, "300 K": 0.655, "400 K": 0.755, "500 K": 0.825, "600 K": 0.874}}, "dielectric_response": {"method": "Perturbation theory in r²SCAN+rVV10 by our DFT code, on a shifted 2×2×2 mesh, with the ions' part from the harmonic modes at Γ. One soft mode can dominate that part in a cell.", "known_error": "These weren't checked against measurements, and defect levels in a quenched cell's gap can inflate them. In 16 cells the electronic constant was a median 7% above that of a method in VASP, and the static one 11%.", "electronic_dielectric_constant": 3.52, "static_dielectric_constant": 5.35, "mean_born_charges_e": {"B": 1.76, "H": -0.36, "N": -2.11, "Si": 2.66}}, "notes_on_the_results": {"remarks": ["The cells together hold free molecules, which a real film might lose: 1 H6Si2."]}, "run_times": ["r²SCAN+rVV10 relaxation, perturbation theory with a field and Allen–Feldman sums in our DFT code (131 atoms): 746 s on 16 vCPUs (AMD EPYC)."]}